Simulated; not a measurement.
{"formula": "Cu2InAlSe4", "space_group": "I-42m", "property": "band gap", "method": {"name": "HSE06, without phonons or spin–orbit coupling, but for the values that name the coupling", "program": "dft", "known_error": "In our tests on 80 compounds of Cu or Ag, HSE06 missed the measured gap by 0.35 eV on average, and was usually too narrow."}, "values": {"band_gap_eV": 1.18, "gap_type": "direct", "valence_top_at": "Γ", "conduction_bottom_at": "Γ", "least_direct_gap_eV": 1.18, "band_gap_with_spin_orbit_eV": 1.15}, "structure": {"cell": {"a": 5.694, "c": 11.354}, "sites": [["Cu", "4d", 0, 0.5, 0.25], ["In", "2a", 0, 0, 0], ["Al", "2b", 0, 0, 0.5], ["Se", "8i", 0.2341, 0.2341, 0.3673]], "relaxed_in": "r²SCAN", "starting_structure": "a calculated one from the Alexandria database"}, "ground_state": {"method": "r²SCAN", "program": "dft", "energy_above_hull_meV_per_atom": 5, "band_gap_eV": 0.43, "magnetic_order": "none"}, "notes_on_the_results": {"notes": ["The gap with spin–orbit coupling is HSE06's, less the 0.03 eV that the coupling takes from the gap in r²SCAN on this structure."]}, "run_times": {"this_property": ["HSE06 single point with band energies (8 atoms, 75 k-points, bands at 1 k-point): 24 s on 16 vCPUs (AMD EPYC).", "r²SCAN+SOC single point with band energies (8 atoms, 75 k-points, with a search for the band edges over many further k-points): 29 s on 16 vCPUs (AMD EPYC).", "Together these used 14 vCPU-minutes.", "Of these, the runs added for a study of the band edges with spin–orbit coupling (methods run: r²SCAN+SOC) used 7.7 vCPU-minutes.", "A calculation may also rest on runs that weren't added for it."]}}